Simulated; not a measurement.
{"formula": "RbKSb2S4", "space_group": "C2", "property": "spin–orbit splittings at the band edges", "method": {"name": "r²SCAN with spin–orbit coupling", "program": "dft", "known_error": "In our tests on 11 semiconductors with no atom heavier than tellurium, r²SCAN's split-off energies were typically 5% under the measured ones (in Carrier and Wei, arXiv:cond-mat/0403409), while its gaps are usually too narrow, and its spin splittings have had only one test against measurement (Sakano et al., arXiv:1205.3005)."}, "notes": ["The bands, and so the gap, were made self-consistent with spin–orbit coupling, with no atom moved.", "Coordinates of k are in the reciprocal axes of the conventional cell.", "The remaining notes are on the crystal's structure and ground state.", "The gap in r²SCAN+rVV10 is typically 20 to 30% too narrow, by our tests."], "structure": {"cell": {"a": 8.987, "b": 9.176, "c": 6.865, "beta": 121.41}, "sites": [["Rb", "2a", 0, 0, 0], ["K", "2b", 0, 0.7151, 0.5], ["Sb", "2a", 0, 0.4516, 0], ["Sb", "2b", 0, 0.2652, 0.5], ["S", "4c", 0.1989, 0.4299, 0.4675], ["S", "4c", 0.2003, 0.2869, 0.9709]], "relaxed_in": "r²SCAN+rVV10", "starting_structure": "a calculated one from the Open Quantum Materials Database"}, "values": {"r²SCAN_gap_without_the_coupling_eV": 1.86, "r²SCAN_gap_with_the_coupling_eV": 1.8, "valence_top_at": "zone-boundary point k = (0, 1, 0)", "conduction_bottom_at": "near k = (0.03, 1, −0.16)", "valence_spin_splitting_meV": 0, "valence_spin_splitting_coefficient_α_eV_Å": "under 0.05", "conduction_spin_splitting_meV": 19}, "ground_state": {"method": "r²SCAN+rVV10", "program": "dft", "energy_above_hull_meV_per_atom": 12, "magnetic_order": "none"}, "notes_on_the_results": {"notes": ["Without the coupling, neither edge is a threefold level that lies clear of the other bands, so no split-off energy is given.", "Spins at the valence edge: the band's two branches lie within 1 meV of each other. Near the zone-boundary point k = (0, 1, 0) they have no splitting that is linear in k, or one with a coefficient under 0.05 eV Å. The fit gives about 0.010, which is too small to be resolved here.", "Spins at the conduction edge: the band's two branches lie 19 meV apart. The edge lies 0.156 Å⁻¹ from the zone-boundary point k = (0, 1, 0), where time reversal makes them meet, and 16 meV lower than the band there. The mean of the two branches is lower at the edge too, and without the coupling the edge already lies 0.29 Å⁻¹ from that point. So it has been moved by something besides the splitting, and no linear coefficient describes it. Close to that point the band's branches part by 2αk, with α of 0.15 eV Å along [1 0 −3] and next to nothing across it, which doesn't count as the edge's."]}, "run_times": {"this_property": ["r²SCAN single point, 2 runs (8 atoms): 8 s (36 k-points) and 18 s (175 k-points) on 4 vCPUs (AMD EPYC).", "r²SCAN single point with band energies, 4 runs (8 atoms, 36 k-points): from 8 s (bands at 6 k-points) to 15 s (bands at 30 k-points) on 4 vCPUs (AMD EPYC), summing to 49 s.", "r²SCAN+SOC single point with band energies (8 atoms, 36 k-points, with a search for the band edges over many further k-points): 39 s on 16 vCPUs (Intel Xeon).", "Together these used 15 vCPU-minutes."]}}